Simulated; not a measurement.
{"formula": "Ca2CuAu4Al3", "space_group": "P-4m2", "property": "Bader charges", "method": {"name": "r²SCAN, with Bader's analysis of the density", "program": "our DFT code", "known_error": "In our tests on over 100 crystals, our DFT code's and VASP's mean charges of an element differed by 0.01 e in the median, and by about 0.3 e at most, in perchlorates, where our DFT code's match a calculation with all the electrons."}, "notes": ["Sites are numbered by element in the order of the structure's list, and are given only where an element's atoms differ by 0.05 e or more.", "A Bader charge is not an oxidation state: in a salt it's usually smaller, and in an alloy it also counts how the atoms share the space.", "Our own script averages the atoms' charges, and gives any maximum of the density on a bond between two like atoms of a non-metal or metalloid to those atoms.", "Electrons between the atoms, as in an electride, count as an atom's unless the density has a maximum there.", "The values leave out spin–orbit coupling."], "values": {"mean_charges_e": {"Ca": 1.46, "Cu": 0.03, "Au": -1.98, "Al": 1.65}, "charges_of_unlike_sites_e": {"Au1": -1.77, "Au2": -1.8, "Au3": -2.16, "Al1": 1.53, "Al2": 1.71}, "mean_basin_volumes_Å3": {"Ca": 14.3, "Cu": 15.5, "Au": 31.8, "Al": 9.2}}, "structure": {"cell": {"a": 4.362, "c": 10.455}, "sites": [["Ca", "2g", 0, 0.5, 0.2454], ["Cu", "1a", 0, 0, 0], ["Au", "1c", 0.5, 0.5, 0.5], ["Au", "1d", 0, 0, 0.5], ["Au", "2g", 0, 0.5, 0.8667], ["Al", "1b", 0.5, 0.5, 0], ["Al", "2g", 0, 0.5, 0.6289]], "relaxed_in": "r²SCAN", "starting_structure": "a calculated one from the Alexandria database"}, "ground_state": {"method": "r²SCAN", "program": "our DFT code", "energy_above_hull_meV_per_atom": 61, "magnetic_order": "none"}, "run_times": {"this_property": ["Our DFT code, r²SCAN single point with Bader charges (10 atoms, 432 k-points): 56 s on 4 vCPUs (AMD EPYC)."]}}